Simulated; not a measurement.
{"formula": "LaIrPtAl2", "space_group": "P4/nmm", "property": "surface energy and work function", "of": {"face": "(0 0 1)", "terminations": ["La, with Al at 1.22 Å beneath it as cut", "Pt, with 2 Al at 1.34 Å beneath it as cut"]}, "method": {"name": "r²SCAN on a slab", "program": "dft", "known_error": "In our r²SCAN tests, work functions were 0.2 eV too low on average and up to 0.7 (37 faces of 16 crystals), and five elements' mean surface energies within 21% of measurement; compounds' are untested."}, "notes": ["The surface stress is rough: in our test on one face of a metal, it went from 0.8 to 1.9 N/m with the mesh and the thickness.", "The cut breaks 21.2 La–Al (3.43 Å), 21.2 La–Pt (3.34 Å) and 5.3 Pt–Al (2.54 Å) bonds per nm², for the two new faces together.", "The slab's two sides differ, so its energy and stress are their means, and any pair of numbers is in the order of the terminations.", "The slab is bare and stoichiometric. A learned potential (PET-OMat) chose its cut and starting positions, from which r²SCAN relaxed it, with its middle held. A reconstruction may have been missed, and no other thickness was tried.", "The values leave out spin–orbit coupling."], "values": {"mean_surface_energy_J_per_m2": 1.54, "work_function_eV": [2.38, 4.58], "mean_tensile_surface_stress_averaged_over_directions_N_per_m": 0.9, "outer_atoms_move_out_from_slab_middle_A": [{"La": -0.17}, {"Pt": -0.14}]}, "structure": {"origin_choice": 2, "cell": {"a": 4.34, "c": 10.171}, "sites": [["La", "2c", 0.25, 0.25, 0.2383], ["Ir", "2a", 0.75, 0.25, 0], ["Pt", "2c", 0.25, 0.25, 0.6318], ["Al", "2b", 0.75, 0.25, 0.5], ["Al", "2c", 0.25, 0.25, 0.8817]], "relaxed_in": "r²SCAN", "starting_structure": "a guess, made by putting other elements into another crystal's structure, and relaxing or resizing it with learned potentials", "slab": {"atoms": 20, "thickness_A": 20.3, "surface_cell": {"a": 4.34, "b": 4.34, "gamma": 90.0}}}, "ground_state": {"method": "r²SCAN", "program": "dft", "energy_above_hull_meV_per_atom": 0, "magnetic_order": "none"}, "notes_on_the_results": {"notes": ["Another cut of this face gives 1.57 J/m², as the mean of its two sides."]}, "run_times": {"this_property": ["The learned potential PET-OMat, first guess at the structure, which DFT may not use (10 atoms): 10 s on 4 vCPUs (AMD EPYC).", "The learned potential PET-OMat, screening and relaxations of candidate slabs, 3 runs (at most 112 atoms): from 19 s (1 face) to 3.0 min (13 faces) on 16 vCPUs (Intel Xeon), summing to 4.0 min.", "r²SCAN relaxation in a fixed cell, 4 runs (cell with vacuum): from 25 s (20 atoms, 81 k-points, 5 steps) to 72 s (30 atoms, 36 k-points, 6 steps) on 16 vCPUs (Intel Xeon), summing to 3.5 min.", "r²SCAN single point, 8 runs: from 16 s (10 atoms, 1,183 k-points) to 66 s (30 atoms, 78 k-points, cell with vacuum) on 16 vCPUs (Intel Xeon), summing to 4.8 min.", "Together these used 3.3 vCPU-hours.", "These runs were for 4 cuts of its faces together."]}}